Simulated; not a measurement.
{"formula": "NiAgSn2", "space_group": "P-3m1", "property": "optical response and colour of a metal", "method": {"name": "r²SCAN", "program": "dft", "known_error": "In our tests on 21 metals, its reflectance near 633 nm missed the measured one by 4 percentage points in the median, but by 19 to 28 in copper, TiN and AuAl₂, and in an earlier test by 38 in VN."}, "notes": ["The spectrum is that of independent particles, without local fields or spin–orbit coupling. The free electrons' damping isn't calculated, but taken as 0.1 eV. The transitions between bands are smeared by 0.1 eV, and their lifetimes, which would smooth peaks and dips, are left out.", "A reflectance is a flat surface's at normal incidence, and the colour is that of its mirror reflection in daylight. They and ε are means over polarisations. The film is free-standing and has that mean ε, and the sunlight is AM1.5G. The sphere is far smaller than the wavelength, and a value for a range is a mean over photon energy.", "r²SCAN puts the filled d bands of Ag too high, so any transitions from them begin too low, in a true metal by some tenths of an eV.", "The lowest plasmon is taken as the first energy at which ε₁ rises through zero with an ε₂ under 2, or under 5 if that zero is sharp. The strongest peak of energy loss can lie far higher. Over 8 eV ε₁ often grazes zero, so the plasmon can be many eV wide, and another zero could have counted. Its energy hasn't been tested against measurement.", "The remaining notes are on the crystal's structure and ground state.", "r²SCAN puts grey tin, the reference for Sn, about 0.1 eV per atom too far below white tin, the metal (against the real difference in Mehl et al., arXiv:2010.07168). So a metal's formation energy can be about 0.1 eV too high for each Sn atom, as our fit to measured intermetallics also finds, with a wide scatter. That changes its energy above the hull only where elemental Sn is a competing phase."], "values": {"unscreened_plasma_energy_of_free_electrons_eV": 6.42, "least_unscreened_plasma_energy_over_polarisations_eV": 4.7, "polarisation_of_plasmon_and_onset": "across c", "lowest_plasmon_eV": 13.18, "interband_onset_eV": null, "reflectance_percent": {"450 nm": 60, "550 nm": 57, "633 nm": 59, "650 nm": 59}, "permittivity_at_633_nm": {"ε1": -5.6, "ε2": 18}, "interband_ε2": {"0.5 eV": 70, "0.75 eV": 46, "1 eV": 34, "1.25 eV": 25, "1.5 eV": 16, "2 eV": 17, "3 eV": 13, "5 eV": 5.1}, "plasmonic_quality_−ε1/ε2_at_633_nm": 0.31, "colour_CIELAB": {"L*": 81, "a*": 1, "b*": -2, "C*": 2}, "sunlight_absorbed_by_an_opaque_piece_percent": 32, "daylight_through_a_10_nm_film_percent": 24, "width_of_hyperbolic_range_eV": 0.0, "absorption_of_a_small_sphere_in_water_um2_per_um3": {"400 to 700 nm": 15, "700 to 1350 nm": 4.4}, "mean_interband_ε2_from_800_to_2500_nm": 36}, "structure": {"cell": {"a": 4.106, "c": 5.429}, "sites": [["Ni", "1a", 0, 0, 0], ["Ag", "1b", 0, 0, 0.5], ["Sn", "2d", "1/3", "2/3", 0.1992]], "relaxed_in": "r²SCAN", "starting_structure": "a calculated one, made by putting other elements into a structure from the Materials Project or the Crystallography Open Database and relaxing it with the learned potential PET-OMat"}, "ground_state": {"method": "r²SCAN", "program": "dft", "energy_above_hull_meV_per_atom": 41, "magnetic_order": "none"}, "notes_on_the_results": {"notes": ["The free electrons' plasma energy is 6.42 eV (7.1 across c and 4.7 along c). The plasmon is given for light polarised across c, where the crystal conducts best. With the transitions between bands, the lowest plasmon lies at 13.18 eV, where that polarisation's ε₁ rises through zero and ε₂, with the free electrons' part, is 0.91.", "Up to 8 eV, the mean ε₂ of the transitions between bands has a local peak of 70 at 0.5 eV. For light polarised across c, the ε₂ of the transitions between bands is already over 1 at 0.3 eV, the lowest energy that is looked at, so no onset is given. A clear window, in which it stays under 1 just above the plasmon, is looked for only where the plasmon lies under 5 eV.", "At 633 nm, by axis, ε is −9.0 + 18i across c and 1.3 + 17i along c. Depending on the polarisation, it reflects 63% across c and 50% along c, a contrast of 13 points.", "The absorption of a small sphere of it in water has no strong, clear peak between 0.5 and 5 eV, but rises to 105 μm² per μm³ by 5 eV. The sphere's plasmon needs ε₁ near −3.5 and a small ε₂.", "From 1.87 eV to 2.45 eV, ε₁ is negative for one polarisation and positive for another, and that is the widest of several such stretches. But to count as hyperbolic it has to be larger in size than ε₂ in both, and no such range is 0.05 eV wide. Within that stretch it comes nearest at 2.15 eV, where ε is −7.5 + 17i across c and 2.7 + 19i along c."]}, "run_times": {"this_property": ["r²SCAN single point with independent-particle optics (4 atoms, 864 k-points, 63 bands, k·p interpolation between the k-points): 50 s on 4 vCPUs (AMD EPYC)."]}}